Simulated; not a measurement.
{"formula": "(NH4)3Fe(PO3F)2F2", "space_group": "P2_1/m", "property": "orbital make-up of the electronic states", "method": {"name": "r²SCAN+U+rVV10 (U = 2.5 eV on Fe), with Löwdin's projections of the states", "program": "our DFT code", "known_error": "In our tests on eleven compounds of Cr to Ni, VASP's U, which acts on other orbitals than our DFT code's, gave the d states 1 to 9 points more of the valence edge, in one made the lowest empty state another band's, and moved the d states' centre up by up to 0.4 eV and the anion's p down by up to 0.6 in the five where those were compared, while another choice of orbitals often changes a share by 10 to 60% of itself."}, "notes": ["Our DFT code projects the states on free atoms' orbitals, made orthogonal by Löwdin's method, and our own script averages over energy, so counts and shares are approximate.", "A shell's centre is the mean energy of the middle 80% of its filled states, over all its element's atoms, and its marks are the means around their 10% and 90% points. Its count includes its share of the bonds, so a formally empty shell has one too.", "What a shell has below the lowest energy that is counted, as in the 2s bands of N, O and F, is left out, so its count can be short.", "Energies are from the valence-band top, and states are counted down to −12 eV. A shell may have gaps between its marks, so its centre is a mean and needn't be a level. Weight in a distant band can pull a mark far out, and the centre too.", "The U lowers the filled states of the shell that it acts on and raises the empty ones, so these figures depend on its size.", "The shares of the highest filled and the lowest empty state are means over any states that are degenerate with them. Those within 0.3 eV can differ, since a flatter band nearby can outweigh that state.", "The rest of the states lies in shells that aren't named, such as most elements' outer s, or in no orbital, as between the atoms. Most metals' empty p shells aren't projected on, so their neighbours' counts and shares take in part of that weight.", "The remaining notes are on the crystal's structure and ground state.", "In our tests on oxides, the gap in r²SCAN with a U missed measured ones by 0.5 eV on average, and was about as often too wide as too narrow.", "r²SCAN+U+rVV10 can choose the wrong magnetic order, or give one to a crystal that really has none."], "caution": "The crystal's structure or ground state is in some doubt; see the notes after the results.", "values": {"filled_shells": {"N 2p": {"electrons_per_atom": 4.2, "centre_eV": -6.95, "lower_mark_eV": -7.5, "upper_mark_eV": -4.9}, "H 1s": {"electrons_per_atom": 0.4, "centre_eV": -7.06, "lower_mark_eV": -7.5, "upper_mark_eV": -6.2}, "Fe 3d": {"electrons_per_atom": 5.5, "centre_eV": -5.63, "lower_mark_eV": -7.4, "upper_mark_eV": -1.8}, "P 3p": {"electrons_per_atom": 1.1, "centre_eV": -4.83, "lower_mark_eV": -7.5, "upper_mark_eV": -2.0}, "O 2p": {"electrons_per_atom": 5.1, "centre_eV": -2.46, "lower_mark_eV": -6.3, "upper_mark_eV": -0.4}, "F 2p": {"electrons_per_atom": 5.6, "centre_eV": -3.69, "lower_mark_eV": -7.1, "upper_mark_eV": -1.6}}, "shares_within_0.3_eV_of_the_valence_band_top_percent": {"O 2p": 95, "F 2p": 2, "Fe 3d": 1, "N 2p": 1, "the rest": 1}, "shares_within_0.3_eV_of_the_conduction_band_bottom_percent": {"Fe 3d": 91, "O 2p": 5, "F 2p": 3, "the rest": 1}, "shares_of_the_highest_filled_state_percent": {"O 2p": 95, "F 2p": 3, "Fe 3d": 1, "the rest": 1}, "shares_of_the_lowest_empty_state_percent": {"Fe 3d": 90, "O 2p": 7, "P 3p": 1, "the rest": 1}}, "structure": {"cell": {"a": 7.945, "b": 5.239, "c": 12.054, "beta": 104.55}, "sites": [["N", "2e", 0.1409, 0.25, 0.4289], ["N", "2e", 0.3746, 0.25, 0.0767], ["N", "2e", 0.7685, 0.25, 0.7568], ["H", "2e", 0.2307, 0.25, 0.3788], ["H", "2e", 0.2656, 0.25, 0.1093], ["H", "2e", 0.3358, 0.25, 0.9889], ["H", "2e", 0.6542, 0.25, 0.7832], ["H", "2e", 0.7402, 0.25, 0.6699], ["H", "2e", 1.0169, 0.25, 0.3791], ["H", "4f", 0.1619, 0.0947, 0.4823], ["H", "4f", 0.1612, 0.5876, 0.214], ["H", "4f", 0.446, 0.0887, 0.1058], ["Fe", "2e", 0.2452, 0.25, 0.7399], ["P", "2e", 0.5968, 0.25, 0.3773], ["P", "2e", 0.8835, 0.25, 0.1232], ["O", "2e", 0.0775, 0.25, 0.1693], ["O", "2e", 0.4092, 0.25, 0.3165], ["O", "4f", 0.2069, 0.5095, 0.8532], ["O", "4f", 0.2996, 0.5123, 0.6342], ["F", "2e", 0.0144, 0.25, 0.6458], ["F", "2e", 0.4864, 0.25, 0.8395], ["F", "2e", 0.6051, 0.25, 0.5114], ["F", "2e", 0.8491, 0.25, -0.0122]], "relaxed_in": "r²SCAN+U+rVV10 (U = 2.5 eV on Fe)", "starting_structure": "a calculated one from the Materials Cloud three-dimensional crystals database, as copied in the data set Massive Atomic Diversity"}, "ground_state": {"method": "r²SCAN+U+rVV10", "program": "our DFT code", "energy_above_hull_meV_per_atom": 0, "magnetic_order": "antiferromagnetic"}, "notes_on_the_results": {"notes": ["The remaining notes are on the crystal's structure and ground state.", "The crystal's relaxation moved far from the starting structure."]}, "run_times": {"this_property": ["Our DFT code, r²SCAN+U+rVV10 single point with density of states (112 atoms, 3×3×3 k-mesh, 245-point k-mesh for the density of states, spin-polarised): 11 min on 16 vCPUs (AMD EPYC)."]}}